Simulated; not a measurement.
{"material": "amorphous HfO₂", "defect": "interstitial H", "method": "These results are calculated by density functional theory, in the hybrid HSE06 unless a key names another functional. The film is modelled by 6 periodic cells, with no surface, which were chosen from 12 for a low energy and a wide gap. First the learned potential PET-MAD-S 1.6 quenched them from the melt at about 70 K/ps, with springs to keep hot anions from pairing. r²SCAN then aged each by keeping whichever of over 100 local disturbances lowered it, and r²SCAN+rVV10 relaxed it to zero stress. Plain r²SCAN then relaxed its atoms once more. Each site is a random hollow of a cell. The film only relaxes about the defect, and isn't melted or annealed with it, so an impurity that was there during growth may be bonded otherwise. The search can move the defect by a bond or more, and to another place at each charge. Our plane-wave PAW DFT code relaxed each charge at fixed volume and spin, first in r²SCAN (500 eV) from distorted starts and from the neighbouring charges' structures, and then in HSE06 (450 eV) from the best of those, at Γ. Spin–orbit coupling and zero-point motion are left out. Charged cells have Kumagai and Oba's correction, and vertical levels that of Gake et al., both in our own code, with the film's dielectric constants from perturbation theory in r²SCAN, at Γ in one to three of its cells.", "known_error": "In our tests, mostly on vacancies, H and main-group guests in oxides and nitrides, a site's thermodynamic level in HSE06 moved by 0.05 eV in VASP at the same structures (root mean square), by 0.2 in a cell four times as large, and by 0.2 with 60% more starts, which moved a mean of six sites by 0.1. Most hardly moved, and a few by 1 eV or more. Those starts moved HSE06's vertical levels by 0.4 eV, and formation energies in both HSE06 and r²SCAN by 0.2, apart from two sites in Si₃N₄. Where we compared them, HSE06's gaps of such cells lay from about 1.5 eV under measured ones (SiO₂ and AlN) to about 1 over (Nb₂O₅), so whether a level near an edge is in a real film's gap isn't settled.", "check_against_measurements": "In HSE06, eleven vertical levels in amorphous oxides were 0.9 eV from measured absorption, photoemission and detrapping energies (root mean square), which misses our bar of 0.6, though an absorption also has the attraction that these leave out. The error in a change was 1.2 eV, against 2.1 for predicting none. HSE06's thermodynamic levels in two silicate glasses failed against redox potentials in melts: under 80% of pairs were in order, and changes were worse than predicting none. A melt compensates each charge and these cells don't, and the errors follow the defect's charge, by about 1 eV for each unit.", "definitions": "A level is the Fermi level at which two relaxed charges are equal in energy, whatever barrier lies between them. A vertical level keeps the atoms of its first charge, and has no attraction between electron and hole. Each method's edges are its own highest filled and lowest empty levels of the same cell with nothing added. They can be tail states, and they and the film's own traps can lie on the miscoordinated atoms that a fast quench leaves. U is the level at which a charge gains an electron less that at which it loses one. It is given only at sites where every carrier is on or beside the defect, so its mean needn't be the difference of the mean levels. A carrier counts as spread if under about half of it lies in a sphere of 15 atoms' volume. So small a cell can't hold a shallow, hydrogen-like state. A state with no unpaired electron is spin-restricted. Each method has its own state of each charge, which is the lowest that it found, except that one with a spread carrier has to be 0.7 eV lower to count, and one with a carrier trapped elsewhere 0.5 eV. Charges that weren't tried can be lower, as the film itself can trap further carriers. A bond is any contact within 0.45 Å of the covalent radii's sum that no third atom bridges at over 80°. Formation energies have the Fermi level at the method's own valence edge, and exchange atoms with H₂ molecules. They leave out what the glass itself gained, where undoing the defect shows a gain. An atom's spin or share is that in its Voronoi cell.", "charges_tried": ["+1", "0", "−1"], "site": "11 of 12", "place_angstrom": [5.12, 5.51, 8.16], "the_host_cells_atoms_by_number_of_bonds_in_r2scan": {"Hf": {"5": 1, "6": 17, "7": 16, "8": 1, "9": 1}, "O": {"2": 2, "3": 48, "4": 22}}, "structure_before_relaxing_made_from_the_r2scan_host": {"lattice_angstrom": [[11.121, 0.202, -0.323], [0.203, 11.042, -0.149], [-0.323, -0.149, 10.817]], "positions_angstrom": {"Hf1": [4.98, 5.27, 3.17], "Hf2": [10.66, 5.91, 9.07], "Hf3": [10.78, 9.32, 4.62], "Hf4": [8.72, 0.39, 9.89], "Hf5": [2.32, 7.56, 9.04], "Hf6": [1.1, 0.61, 3.82], "Hf7": [5.89, 2.84, 9.09], "Hf8": [9.4, 3.11, 7.99], "Hf9": [2.0, 3.44, 8.98], "Hf10": [10.93, 4.09, 4.29], "Hf11": [3.6, 10.79, 1.56], "Hf12": [7.27, 9.58, 3.83], "Hf13": [7.41, 6.51, 8.43], "Hf14": [3.95, 2.83, 0.96], "Hf15": [3.06, 3.45, 5.33], "Hf16": [5.07, 8.08, 0.46], "Hf17": [4.77, 7.04, 6.09], "Hf18": [9.9, 5.91, 1.85], "Hf19": [1.32, 6.04, 6.31], "Hf20": [1.15, 1.34, 0.29], "Hf21": [9.69, 2.65, 1.61], "Hf22": [2.74, 8.35, 3.7], "Hf23": [10.43, 8.99, 8.41], "Hf24": [6.66, 0.23, 1.15], "Hf25": [2.11, 5.66, 0.87], "Hf26": [8.87, 1.4, 5.24], "Hf27": [3.83, 10.67, 5.91], "Hf28": [0.79, 0.04, 7.75], "Hf29": [7.2, 9.42, 6.94], "Hf30": [5.41, 1.33, 4.02], "Hf31": [8.52, 8.48, 0.38], "Hf32": [6.93, 5.32, 0.62], "Hf33": [4.43, 10.72, 9.2], "Hf34": [6.43, 3.91, 5.71], "Hf35": [0.59, 8.79, 1.26], "Hf36": [8.18, 6.65, 5.09], "O37": [8.67, 4.35, 1.07], "O38": [10.14, 7.97, 1.64], "O39": [5.57, 1.1, 10.1], "O40": [9.6, 5.77, 3.84], "O41": [1.12, 7.64, 5.08], "O42": [0.56, 7.69, 10.29], "O43": [5.56, 6.47, 1.66], "O44": [5.19, 10.17, 0.38], "O45": [9.01, 8.42, 4.2], "O46": [1.25, 2.38, 4.8], "O47": [3.94, 3.25, 9.78], "O48": [5.96, 7.8, 7.59], "O49": [0.91, 9.47, 3.23], "O50": [6.46, 4.76, 9.46], "O51": [1.7, 5.43, 9.55], "O52": [2.92, 0.15, 7.9], "O53": [0.31, 6.98, 7.92], "O54": [10.58, -0.02, 9.11], "O55": [3.12, 10.57, 3.61], "O56": [3.07, 6.75, 7.3], "O57": [9.07, 7.45, 9.44], "O58": [3.5, 6.95, 0.02], "O59": [9.49, 2.67, 3.74], "O60": [3.82, 1.52, 5.39], "O61": [0.0, 3.83, 8.78], "O62": [4.81, 3.33, 3.99], "O63": [5.56, 10.47, 4.6], "O64": [1.73, 7.18, 2.15], "O65": [0.06, 5.55, 0.54], "O66": [4.97, 1.23, 2.02], "O67": [7.13, 9.21, 1.81], "O68": [4.55, 5.03, 5.66], "O69": [10.21, 1.58, 6.78], "O70": [8.44, 3.38, 6.28], "O71": [6.57, 8.01, 5.03], "O72": [6.51, 7.24, 10.26], "O73": [10.36, 2.31, -0.39], "O74": [5.53, 10.49, 7.42], "O75": [10.8, 5.14, 6.0], "O76": [7.87, 2.03, 8.84], "O77": [2.0, 3.34, 0.27], "O78": [7.16, 0.42, 3.14], "O79": [8.53, 7.67, 6.91], "O80": [7.39, 10.06, 10.35], "O81": [1.75, 4.89, 4.66], "O82": [3.7, 8.69, 5.56], "O83": [8.36, -1.0, 8.35], "O84": [6.99, 5.67, 6.59], "O85": [2.42, 1.56, 2.18], "O86": [3.38, 4.58, 2.01], "O87": [4.05, 6.82, 4.01], "O88": [1.18, 1.61, 9.02], "O89": [6.84, 5.29, 4.09], "O90": [5.77, 3.83, 1.31], "O91": [3.92, 8.78, 2.04], "O92": [2.39, 3.99, 7.09], "O93": [8.87, 5.04, 8.53], "O94": [8.27, 1.39, 0.86], "O95": [10.12, 9.84, -0.04], "O96": [8.08, 10.58, 5.48], "O97": [11.11, 1.24, 1.8], "O98": [1.44, 9.28, 8.47], "O99": [1.82, 10.35, 0.72], "O100": [5.49, 3.0, 7.24], "O101": [10.67, 9.74, 6.53], "O102": [1.69, 10.79, 5.66], "O103": [6.91, 2.06, 5.01], "O104": [10.45, 11.26, 4.11], "O105": [3.31, 0.96, -0.1], "O106": [8.13, 6.72, 1.45], "O107": [3.96, 8.71, 9.39], "O108": [11.02, 4.19, 2.27], "H109": [5.12, 5.51, 8.16]}}, "gap_in_hse06_ev": 5.72, "gap_in_r2scan_ev": 4.56, "levels": [{"charges": "+1/0", "above_valence_edge_in_hse06_ev": 4.86, "below_conduction_edge_in_hse06_ev": 0.85, "above_valence_edge_in_r2scan_ev": 4.02, "notes_on_hse06": ["Here a carrier lies mainly on the film's atoms beyond the defect's first neighbours at charge 0, in a trap that the film has anyway or that the defect made."]}, {"charges": "0/−1", "above_valence_edge_in_hse06_ev": 2.54, "below_conduction_edge_in_hse06_ev": 3.18, "above_valence_edge_in_r2scan_ev": 1.65, "notes_on_hse06": ["Here a carrier lies mainly on the film's atoms beyond the defect's first neighbours at charge 0, in a trap that the film has anyway or that the defect made."]}, {"charges": "+1/−1", "above_valence_edge_in_hse06_ev": 3.7, "below_conduction_edge_in_hse06_ev": 2.02, "above_valence_edge_in_r2scan_ev": 2.84}], "vertical_levels": [{"from_charge": "−1", "to_charge": "0", "above_valence_edge_in_hse06_ev": 0.16, "below_conduction_edge_in_hse06_ev": 5.55}], "states_in_hse06": [{"charge": "+1", "unpaired_electrons": 0, "carriers": "on or beside the defect", "lowest_of_the_charges_tried_at_fermi_levels": "below 3.70 eV", "formation_energy_in_hse06_ev": -3.24, "formation_energy_in_r2scan_ev": -2.39, "correction_included_in_hse06_ev": 0.1, "bonds_of_the_added_H": "O at 0.97 Å", "unpaired_electrons_tried_in_either_method": [0], "starts": {"HSE06": 1, "r²SCAN": 26}, "largest_force_ev_per_angstrom": 0.029, "relaxed_positions_of_atoms_that_moved_over_0.15_angstrom": {"Hf8": [9.58, 3.02, 8.11], "Hf10": [10.71, 4.2, 4.32], "Hf15": [2.85, 3.32, 5.22], "Hf19": [1.13, 6.3, 6.28], "Hf34": [6.57, 3.94, 5.83], "Hf36": [8.39, 6.63, 5.18], "O40": [9.33, 5.62, 3.63], "O46": [1.09, 2.39, 4.77], "O56": [2.94, 6.8, 7.22], "O60": [3.72, 1.48, 5.23], "O61": [0.13, 4.0, 8.33], "O62": [4.73, 3.49, 4.22], "O68": [4.78, 5.12, 6.33], "O70": [8.58, 3.29, 6.36], "O75": [10.35, 5.76, 5.74], "O79": [8.59, 7.77, 7.01], "O81": [1.53, 4.87, 4.92], "O84": [7.41, 5.58, 6.65], "O87": [4.01, 6.66, 4.13], "O89": [6.72, 5.38, 4.26], "O92": [2.77, 3.62, 7.11], "O93": [8.97, 4.92, 8.73], "O100": [5.65, 2.83, 7.23], "O103": [6.97, 2.2, 4.89], "H109": [4.19, 4.71, 6.98]}}, {"charge": "0", "unpaired_electrons": 1, "carriers": "some trapped elsewhere in the film", "formation_energy_in_hse06_ev": 1.62, "formation_energy_in_r2scan_ev": 1.63, "bonds_of_the_added_H": "O at 0.97 Å", "atoms_with_most_spin": [{"atom": "Hf15", "spin": 0.36, "from_the_added_atom_angstrom": 2.9, "bonds": "O at 2.04, O at 2.07, O at 2.12, O at 2.17, O at 2.25, O at 2.34 Å"}, {"atom": "Hf1", "spin": 0.28, "from_the_added_atom_angstrom": 4.4, "bonds": "O at 1.96, O at 2.07, O at 2.08, O at 2.12, O at 2.14, O at 2.39 Å"}], "other_minima": [{"uncorrected_energy_over_this_in_hse06_ev": 0.64, "unpaired_electrons": 1, "carriers": "on or beside the defect"}], "unpaired_electrons_tried_in_either_method": [1], "starts": {"HSE06": 3, "r²SCAN": 30}, "largest_force_ev_per_angstrom": 0.018, "relaxed_positions_of_atoms_that_moved_over_0.15_angstrom": {"Hf1": [4.87, 5.3, 3.32], "Hf7": [5.96, 2.87, 9.41], "Hf14": [3.97, 2.73, 0.8], "Hf15": [3.04, 3.54, 5.1], "O47": [3.89, 3.11, 9.57], "O62": [5.08, 3.34, 3.97], "O81": [1.6, 4.95, 4.62], "O86": [3.55, 4.49, 1.87], "O90": [5.93, 3.58, 0.65], "O100": [5.5, 3.22, 7.4], "O103": [6.85, 1.95, 5.28], "H109": [4.67, 3.73, 7.43]}}, {"charge": "−1", "unpaired_electrons": 0, "lowest_of_the_charges_tried_at_fermi_levels": "above 3.70 eV", "formation_energy_in_hse06_ev": 4.16, "formation_energy_in_r2scan_ev": 3.29, "correction_included_in_hse06_ev": 0.07, "bonds_of_the_added_H": "Hf at 1.97, Hf at 2.02 Å", "unpaired_electrons_tried_in_either_method": [0], "starts": {"HSE06": 1, "r²SCAN": 20}, "largest_force_ev_per_angstrom": 0.022, "relaxed_positions_of_atoms_that_moved_over_0.15_angstrom": {"Hf15": [3.04, 3.45, 5.64], "O40": [9.52, 5.74, 3.72], "O56": [3.03, 6.96, 7.26], "O62": [4.79, 3.42, 4.14], "O68": [4.59, 5.05, 5.97], "O75": [10.6, 5.41, 5.85], "O84": [7.21, 5.62, 6.59], "O92": [2.2, 4.49, 7.15], "O103": [6.96, 2.17, 4.89], "H109": [2.83, 2.39, 7.29]}}]}